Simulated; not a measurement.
{"formula": "Li3VO4·8H2O", "space_group": "P1", "property": "Bader charges", "method": {"name": "r²SCAN+rVV10, with Bader's analysis of the density", "program": "our DFT code", "known_error": "In our tests on over 100 crystals, our DFT code's and VASP's mean charges of an element differed by 0.01 e in the median, and by about 0.3 e at most, in perchlorates, where our DFT code's match a calculation with all the electrons."}, "notes": ["Sites are numbered by element in the order of the structure's list, and are given only where an element's atoms differ by 0.05 e or more.", "A Bader charge is not an oxidation state: in a salt it's usually smaller, and in an alloy it also counts how the atoms share the space.", "Our own script averages the atoms' charges, and gives any maximum of the density on a bond between two like atoms of a non-metal or metalloid to those atoms.", "The remaining notes are on the crystal's structure and ground state.", "In a chromate or an alkali metal's vanadate, the gap in r²SCAN+rVV10 can be too wide, as four were by 15 to 23% in our tests."], "values": {"mean_charges_e": {"Li": 0.9, "V": 2.26, "O": -1.26, "H": 0.64}, "charges_of_unlike_sites_e": {"O1": -1.3, "O2": -1.3, "O3": -1.31, "O4": -1.31, "O5": -1.34, "O6": -1.17, "O7": -1.13, "O8": -1.14, "O9": -1.31, "O10": -1.31, "O11": -1.35, "O12": -1.16}, "mean_basin_volumes_Å3": {"Li": 3.1, "V": 7.7, "O": 18.8, "H": 1.6}}, "structure": {"cell": {"a": 5.859, "b": 6.448, "c": 7.229, "alpha": 88.92, "beta": 89.54, "gamma": 88.95}, "sites": [["Li", "1a", 0, 0, 0], ["Li", "1a", 0.0929, 0.6165, 0.4833], ["Li", "1a", 0.5005, 0.1096, 0.7679], ["V", "1a", 0.5861, 0.4913, 0.2692], ["O", "1a", 0.0109, 0.4978, 0.7251], ["O", "1a", 0.0135, 0.911, 0.4967], ["O", "1a", 0.0862, 0.1641, 0.2063], ["O", "1a", 0.0871, 0.7135, 0.0332], ["O", "1a", 0.166, 0.1067, 0.7874], ["O", "1a", 0.4223, 0.5956, 0.4433], ["O", "1a", 0.523, 0.6169, 0.0643], ["O", "1a", 0.523, 0.2338, 0.25], ["O", "1a", 0.5633, 0.9733, 0.5354], ["O", "1a", 0.5668, 0.4042, 0.7547], ["O", "1a", 0.6655, -0.0041, 0.9816], ["O", "1a", 0.8719, 0.5117, 0.3106], ["H", "1a", 0.0373, 0.5794, 0.8374], ["H", "1a", 0.0469, 0.9996, 0.3866], ["H", "1a", 0.1147, 0.0334, 0.6757], ["H", "1a", 0.1188, 0.2533, 0.7661], ["H", "1a", 0.2513, 0.1968, 0.2172], ["H", "1a", 0.2521, 0.6789, 0.0523], ["H", "1a", 0.4992, 0.482, 0.6482], ["H", "1a", 0.4997, 0.8379, 0.5005], ["H", "1a", 0.538, 0.486, 0.8683], ["H", "1a", 0.541, 0.0693, 0.4269], ["H", "1a", 0.6115, 0.0846, 0.086], ["H", "1a", 0.6153, 0.8529, 0.0143], ["H", "1a", 0.8461, 0.9268, 0.5139], ["H", "1a", 0.8467, 0.4645, 0.73], ["H", "1a", 1.0018, 0.2916, 0.2442], ["H", "1a", 1.0032, 0.6399, 0.1337]], "relaxed_in": "r²SCAN+rVV10", "starting_structure": "a calculated one from the Materials Project"}, "ground_state": {"method": "r²SCAN+rVV10", "program": "our DFT code", "energy_above_hull_meV_per_atom": 0, "magnetic_order": "none"}, "run_times": {"this_property": ["Our DFT code, r²SCAN+rVV10 single point with Bader charges (32 atoms, 144 k-points): 22 s on 16 vCPUs (AMD EPYC)."]}}